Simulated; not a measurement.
{"formula": "ScNbNi6", "space_group": "Pmm2", "property": "plasma frequency and Fermi velocity", "method": {"name": "r²SCAN", "program": "The DFT code and BoltzTraP2 26.3.1", "known_error": "In our tests on 28 metals, its plasma frequencies missed the measured ones by 13% in the median and were mostly too high, most of all in the magnets Fe and FeSn, at 1.7 and 2.6 times the measured."}, "notes": ["BoltzTraP2 interpolated the bands from 880 irreducible k-points. The sums over the Fermi surface are at 300 K, without spin–orbit coupling. The plasma frequency is Drude's, unscreened. All electrons are taken to have one mean free path λ, which isn't calculated. Correlations that make electrons heavier are left out."], "values": {"plasma_frequency_eV": 3.16, "rms_fermi_velocity_1e5_m_per_s": 3.15, "resistivity_times_mean_free_path_1e-16_ohm_m2": 17.0, "lowest_plasma_frequency_eV": 2.97, "highest_plasma_frequency_eV": 3.32, "resistivity_times_mean_free_path_along_best_axis_1e-16_ohm_m2": 15.0, "resistivity_times_mean_free_path_along_worst_axis_1e-16_ohm_m2": 18.5}, "structure": {"cell": {"a": 4.128, "b": 5.155, "c": 4.611}, "sites": [["Sc", "1a", 0, 0, 0], ["Nb", "1d", 0.5, 0.5, 0.2987], ["Ni", "1b", 0, 0.5, 0.9576], ["Ni", "1c", 0.5, 0, 0.3609], ["Ni", "2g", 0, 0.2501, 0.4915], ["Ni", "2h", 0.5, 0.2618, 0.8045]], "relaxed_in": "r²SCAN", "starting_structure": "a calculated one, made by putting other elements into a structure from the Materials Project or the Crystallography Open Database and relaxing it with the learned potential PET-OMat"}, "ground_state": {"method": "r²SCAN", "program": "dft", "energy_above_hull_meV_per_atom": 31, "magnetic_order": "none"}, "notes_on_the_results": {"notes": ["The plasma frequency is 3.32 eV along b, 3.17 along a and 2.97 along c, with a root mean square of 3.16. On their own k-mesh, these sums have 0.47 states per eV and atom at the Fermi level.", "The resistivity times λ is 15.0 × 10⁻¹⁶ Ω m² along b, 18.0 along a and 18.5 along c, with a harmonic mean of 17.0."]}, "run_times": {"this_property": ["r²SCAN single point with band energies (8 atoms, 448 k-points, bands at 140 k-points): 51 s on 4 vCPUs (Intel Xeon).", "r²SCAN single point with band energies, 4 runs (8 atoms, 448 k-points): from 16 s (bands at 330 k-points) to 39 s (bands at 880 k-points) on 16 vCPUs (Intel Xeon), summing to 1.7 min.", "BoltzTraP2, band interpolation and Boltzmann transport, 3 runs (8 atoms, 7 bands): from 6 s (140 irreducible k-points) to 7 s (880 irreducible k-points) on 4 vCPUs (AMD EPYC), summing to 19 s.", "Together these used 32 vCPU-minutes."]}}